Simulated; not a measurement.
{"formula": "CuCrO2", "space_group": "R-3m", "property": "the elastic constants, and the bulk, shear and Young's moduli", "method": {"name": "small strains, starting from the crystal as relaxed in optB86b-vdW", "program": "VASP 6.6.1", "run_in": "optB86b-vdW", "as_run": ["VASP strained the relaxed crystal, in optB86b-vdW."], "by_quantity": ["bulk modulus: optB86b-vdW, Hill's mean"], "in_general": "The cell is strained slightly along each independent direction, its atoms are relaxed, and the elastic constants are read from the stresses, in the ground state's own method and magnetic order. The moduli are Hill's means for a dense polycrystal at 0 K. They say how a perfect crystal gives at first, and nothing of when it yields or breaks. Our DFT code, VASP or ABINIT gives the forces and stresses, and our own scripts fit the constants to them. Outside our DFT code they also relax the atoms, and they correct VASP's stress for its cutoff."}, "notes": ["VASP strained the relaxed crystal, in optB86b-vdW."], "structure": {"cell": {"a": 2.931, "c": 17.351}, "sites": [["Cu", "3a", 0, 0, 0], ["Cr", "3b", 0, 0, 0.5], ["O", "6c", 0, 0, 0.1068]], "relaxed_in": "optB86b-vdW", "starting_structure": "a measured one from the Crystallography Open Database"}, "values": {"bulk_modulus_in_GPa": 155, "shear_modulus_in_GPa": 51, "Young's_modulus_in_GPa": 138}, "notes_on_the_results": {"notes": ["Elastic constants in GPa (atoms relaxed under strains of about 1%, x along a and y in the plane of a and b, averaged over magnetic domains): C₁₁ = 193, C₁₂ = 74.9, C₁₃ = 145, C₃₃ = 474, C₄₄ = 31.3, C₁₄ = −5.2.", "A polycrystal, by Hill's mean: bulk modulus 155 GPa, shear modulus 51.0 GPa, Young's modulus 138 GPa, Poisson's ratio 0.35."]}, "run_times": {"this_calculation": ["The learned potential PET-OMat, finite-difference Hessian to precondition DFT's relaxation, 9 runs (16 atoms): 9 to 11 s each on 4 vCPUs (Intel Xeon), summing to 88 s.", "VASP, optB86b-vdW relaxation in a fixed cell for the elastic constants, 9 runs (16 atoms, 120 k-points, spin-polarised): from 4.8 min (2 steps) to 18 min (5 steps) on 32 vCPUs, summing to 1.7 h.", "Together these used 55 vCPU-hours."]}}